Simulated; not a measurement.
{"formula": "Sr2GeTeSe5", "space_group": "Cmc2_1", "property": "relaxed structure and formation energy", "method": {"name": "r²SCAN+rVV10", "program": "dft"}, "notes": ["A learned potential took the relaxation's first steps, and DFT finished it. No distortion of lower symmetry was looked for, except any that an order of spins or orbitals brings, so the crystal may be unstable against one.", "The values with spin–orbit coupling rest on a further run, with no atom moved. All the others leave it out.", "The hull is built from a list of measured and predicted phases of these elements, in the same method. Most of those were relaxed by a learned potential and then loosely by DFT, which in a few left the potential's cell as it was.", "The states at the Fermi level are averaged over about 0.1 eV.", "A label such as Sr1 counts that element's sites, in the structure's order.", "Our list of phases has no other structure of this formula, so none was compared."], "structure": {"cell": {"a": 4.571, "b": 17.488, "c": 12.505}, "sites": [["Sr", "4a", 0, 0.1052, 0], ["Sr", "4a", 0, 0.1311, 0.3546], ["Ge", "4a", 0, 0.4438, 0.2688], ["Te", "4a", 0, 0.2109, 0.6422], ["Se", "4a", 0, 0.0294, 0.6889], ["Se", "4a", 0, 0.2882, 0.0349], ["Se", "4a", 0, 0.3199, 0.3524], ["Se", "4a", 0, 0.3563, 0.6774], ["Se", "4a", 0, 0.4826, 0.9309]], "relaxed_in": "r²SCAN+rVV10", "before_relaxation": {"source": "a calculated one from the Alexandria database", "space_group": "Cmc2_1", "cell": {"a": 4.606, "b": 17.642, "c": 12.846}, "sites": [["Sr", "4a", 0, 0.1064, 0], ["Sr", "4a", 0, 0.1292, 0.3499], ["Ge", "4a", 0, 0.4426, 0.2687], ["Te", "4a", 0, 0.2108, 0.6448], ["Se", "4a", 0, 0.0312, 0.6882], ["Se", "4a", 0, 0.2884, 0.0369], ["Se", "4a", 0, 0.3183, 0.3533], ["Se", "4a", 0, 0.3574, 0.6763], ["Se", "4a", 0, 0.483, 0.9283]]}}, "values": {"formation_energy_eV_per_atom": -1.095, "energy_above_hull_meV_per_atom": 94, "cohesive_energy_eV_per_atom": 3.76, "band_gap_eV": 0.0, "states_at_fermi_level_per_eV_per_atom": 0.11, "unenhanced_sommerfeld_coefficient_mJ_per_K2_per_mol_of_atoms": 0.25, "density_g_per_cm3": 5.12, "volume_Å3_per_atom": 27.77, "magnetic_order": "none", "formation_energy_with_spin_orbit_eV_per_atom": -1.094, "band_gap_with_spin_orbit_eV": 0.0, "states_at_fermi_level_with_spin_orbit_per_eV_per_atom": 0.11, "dimensions_of_bonding": 3, "is_polar": true, "nearest_neighbours_Å": {"Ge–Se": 2.4, "Te–Se": 2.58, "Sr–Se": 3.18}, "neighbours": {"Sr1": "8 Se at 3.22 to 3.33 Å", "Sr2": "8 Se at 3.18 to 3.51 Å", "Ge": "4 Se (1 at 2.40, 1 at 2.41 and 2 at 2.54 Å) [GeSe₄, with angles of 97, 103, 110 and 128°]", "Te": "3 Se (1 at 2.58 and 2 at 2.65 Å) [distorted TeSe₃ trigonal pyramid]", "Se1": "2 Ge at 2.54 Å (128° apart) and 2 Sr at 3.33 and 3.49 Å", "Se2": "2 Te at 2.65 Å (119° apart) and 3 Sr (1 at 3.23 and 2 at 3.51 Å)", "Se3": "1 Ge at 2.41 Å and 3 Sr (2 at 3.22 and 1 at 3.30 Å)", "Se4": "1 Te at 2.58 Å and 4 Sr (2 at 3.19 and 2 at 3.26 Å)", "Se5": "1 Ge at 2.40 Å and 4 Sr (2 at 3.18 and 2 at 3.25 Å)"}, "shortest_distances_of_other_pairs_Å": {"Sr–Ge": 3.78, "Sr–Te": 3.86}, "lowest_mixture_of_other_formulas": [{"formula": "Sr2GeSe5", "space_group": "P2_12_12", "share_of_atoms": 0.889, "formation_energy_eV_per_atom": -1.338, "structure_is_by_analogy": true}, {"formula": "Te", "share_of_atoms": 0.111}], "energy_above_that_mixture_meV_per_atom": 94}, "notes_on_the_results": {"notes": ["Through its 8 Se, Sr1 shares faces with 3 Sr, edges with 3 Sr, 2 Ge and 2 Te, and corners with 4 Sr and 2 Ge. Through its 8 Se, Sr2 shares faces with 3 Sr, edges with 3 Sr, 2 Ge and 1 Te, and corners with 4 Sr, 1 Ge and 4 Te. Through its 4 Se, Ge shares edges with 4 Sr, and corners with 3 Sr and 2 Ge (Ge–Se–Ge 128°). Through its 3 Se, Te shares edges with 3 Sr, and corners with 4 Sr and 2 Te (Te–Se–Te 119°).", "The formation energy is relative to fcc Sr (ferromagnetic in r²SCAN+rVV10, unlike the real metal; the moments lower that metal by about 8 meV per Sr atom), diamond Ge, trigonal Te and trigonal Se.", "No moments survive from a start with parallel spins."], "on_the_method": {"known_error": "On compounds with a large volume per atom in our tests, it missed measured formation enthalpies by 0.06 eV per atom and volumes by 1.7% on average. Its competing phases and elements may have used any of our builds. Put on one zero, their energies agreed within 0.13 meV per atom in nine of ten, but about one magnetic run in fifty ended in another state."}}, "run_times": {"relaxation_and_ground_state": ["The learned potential PET-MAD, first guess at the structure, which DFT may not use (18 atoms): 10 s on 4 vCPUs (Intel Xeon).", "r²SCAN+rVV10 single point (18 atoms, 24 k-points, spin-polarised): 45 s on 4 vCPUs (Intel Xeon).", "r²SCAN+rVV10 single point, 3 runs (18 atoms): from 22 s (80 k-points, light settings) to 40 s (180 k-points) on 16 vCPUs (Intel Xeon), summing to 93 s.", "r²SCAN+rVV10 relaxation (18 atoms, 96 k-points, 8 steps): 76 s on 16 vCPUs (Intel Xeon).", "r²SCAN+rVV10 single point with band energies (18 atoms, 120 k-points, bands at 99 k-points): 34 s on 16 vCPUs (AMD EPYC).", "r²SCAN+rVV10 single point with density of states (18 atoms, 60 k-points, 480-point k-mesh for the density of states): 47 s on 16 vCPUs (Intel Xeon).", "r²SCAN+rVV10+SOC single point with density of states (18 atoms, 60 k-points, 480-point k-mesh for the density of states): 3.0 min on 16 vCPUs (Intel Xeon).", "Together these used 2.0 vCPU-hours."]}}